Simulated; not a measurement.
{"formula": "BN", "space_group": "F-43m", "property": "the elastic constants, and the bulk, shear and Young's moduli", "method": {"name": "small strains, starting from the crystal as relaxed in vdW-DF2", "program": "VASP 6.6.1", "run_in": "vdW-DF2", "as_run": ["VASP strained the relaxed crystal, in vdW-DF2."], "in_general": "The cell is strained slightly along each independent direction, its atoms are relaxed, and the elastic constants are read from the stresses, in the ground state's own method and magnetic order. The moduli are Hill's means for a dense polycrystal at 0 K. They say how a perfect crystal gives at first, and nothing of when it yields or breaks. Our DFT code, VASP or ABINIT gives the forces and stresses, and our own scripts fit the constants to them. Outside our DFT code they also relax the atoms, and they correct VASP's stress for its cutoff."}, "notes": ["VASP strained the relaxed crystal, in vdW-DF2."], "values": {"bulk_modulus_in_GPa": 346, "shear_modulus_in_GPa": 365, "Young's_modulus_in_GPa": 811}, "structure": {"cell": {"a": 3.658}, "sites": [["B", "4a", 0, 0, 0], ["N", "4c", 0.25, 0.25, 0.25]], "relaxed_in": "vdW-DF2", "starting_structure": "a measured one from the Crystallography Open Database"}, "notes_on_the_results": {"notes": ["Elastic constants in GPa (atoms relaxed under strains of about 1%): C₁₁ = 759, C₁₂ = 139, C₄₄ = 408.", "A polycrystal, by Hill's mean: bulk modulus 346 GPa, shear modulus 365 GPa, Young's modulus 811 GPa, Poisson's ratio 0.11."]}, "run_times": {"this_calculation": ["The learned potential PET-OMat, finite-difference Hessian to precondition DFT's relaxation, 2 runs (2 atoms): 8 to 9 s each on 4 vCPUs (AMD EPYC).", "VASP, vdW-DF2 relaxation in a fixed cell for the elastic constants, 2 runs (2 atoms, 11×11×11 k-mesh, 2 steps): 15 to 17 s each on 16 vCPUs (AMD EPYC).", "Together these used 9.7 vCPU-minutes."]}}